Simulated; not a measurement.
{"formula": "Zn2InSbO6", "space_group": "R3", "property": "Pockels effect", "method": {"name": "r²SCAN perturbation theory for χ⁽²⁾, the Raman tensors, the Born charges and the vibrations at Γ, in a clamped cell at 0 K and at low optical frequency", "program": "The DFT code, with our own scripts for combining those by Veithen, Gonze and Ghosez's formula", "known_error": "In our tests on ten bulk crystals with gaps over 1.5 eV in r²SCAN, a main entry was typically 16% from the measured one and 0.6 to 1.3 times it, but three or four times off against films of AlN and GaN, and other entries were rougher."}, "notes": ["r is in Voigt's notation, with x along a and z along c. Symmetry gives the entries that aren't listed, and all change sign in the inverted crystal.", "Each largest value is over all polarisations of the light and directions of the field. The field's sense, which isn't given, is the one that makes r positive, and its parts' signs follow that.", "A field E changes the refractive index n by −n³rE/2.", "r²SCAN can make the gap of an oxide of Zn far too narrow and the electrons' response too large, as in our tests it made ZnO's d₃₃ three times what Zu et al. (arXiv:2304.14532) measured.", "The values leave out spin–orbit coupling.", "The remaining notes are on the crystal's structure and ground state.", "The gap of an oxide of Zn, Cd, In or tetravalent Sn in r²SCAN is often half the real one."], "values": {"largest_r_pm_per_V": 2.14, "largest_n3r_pm_per_V": 19.3, "largest_n3r_over_the_permittivity_along_the_field_pm_per_V": 1.13, "of_the_largest_r": {"light_polarised": "at θ = 72° from z and φ = 8° from x", "field": "at θ = 28° from z and φ = 8° from x", "electrons_part_pm_per_V": 0.42, "ions_part_pm_per_V": 1.72, "clamped_permittivity_along_the_field": 19.9, "vibrations_that_give_most": [{"frequency_cm-1": 198, "part_pm_per_V": 1.06, "kinetic_energy": "50% on In, 36% on O and 14% on Zn"}, {"frequency_cm-1": 307, "part_pm_per_V": 0.61, "kinetic_energy": "47% on Sb and 38% on O"}]}, "of_the_largest_n3r_over_the_permittivity": {"light_polarised": "at θ = 64° from z and φ = 9° from x", "field": "at θ = 61° from z and φ = 8° from x", "refractive_index": 2.078, "r_pm_per_V": 1.85, "electrons_part_pm_per_V": 0.5, "ions_part_pm_per_V": 1.35, "clamped_permittivity_along_the_field": 14.7, "vibrations_that_give_most": [{"frequency_cm-1": 198, "part_pm_per_V": 0.55, "kinetic_energy": "50% on In, 36% on O and 14% on Zn"}, {"frequency_cm-1": 149, "part_pm_per_V": 0.42, "kinetic_energy": "57% on Zn and 37% on O"}]}, "r_pm_per_V": {"r13": -1.97, "r33": -1.11, "r51": -0.79, "r11": -0.55, "r22": 0.25, "r41": 0.0}, "electrons_parts_pm_per_V": {"r13": -0.3, "r33": 0.1, "r51": -0.31, "r11": -0.33, "r22": -0.11, "r41": 0.0}, "ions_parts_pm_per_V": {"r13": -1.67, "r33": -1.22, "r51": -0.48, "r11": -0.22, "r22": 0.36, "r41": 0.0}, "refractive_indices_for_light_polarised": {"across c": 2.085, "along c": 2.05}}, "structure": {"cell": {"a": 5.281, "c": 14.074}, "sites": [["Zn", "3a", 0, 0, 0], ["Zn", "3a", 0, 0, 0.4951], ["In", "3a", 0, 0, 0.218], ["Sb", "3a", 0, 0, 0.7113], ["O", "9b", 0.0022, 0.7089, 0.6197], ["O", "9b", 0.0271, 0.339, 0.7808]], "relaxed_in": "r²SCAN", "starting_structure": "a calculated one, made by putting other elements into a structure from the Materials Project or the Crystallography Open Database and relaxing it with the learned potential PET-OMat"}, "ground_state": {"method": "r²SCAN", "program": "dft", "energy_above_hull_meV_per_atom": 13, "magnetic_order": "none"}, "notes_on_the_results": {"notes": ["The electrons' response keeps r²SCAN's own gap, which is about 1.9 eV on its k-mesh, though a mesh can miss the band edges. The cell is clamped, as above its acoustic resonances, so the part that a piezoelectric strain adds is left out.", "The product n³r is largest for about the same light and field as r."]}, "run_times": {"this_property": ["r²SCAN DFPT Raman tensors and χ⁽²⁾ with their ground state (10 atoms, 5×5×5 k-mesh, 6×6×6 k-mesh for the density and further k-points of its own for the field's response): 2.7 min on 16 vCPUs (Intel Xeon).", "r²SCAN DFPT Γ-point phonons, permittivity and Born charges with their ground state (10 atoms, 5×5×5 k-mesh, further k-points of its own for the field's response): 33 s on 16 vCPUs (AMD EPYC).", "Together these used 51 vCPU-minutes."]}}